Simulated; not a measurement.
{"layers_of": "MeCp", "formula": "C6H7", "series": "Only the coverage changes.", "abbreviations": {"MeCp": "methylcyclopentadienyl, C6H7"}, "face": "D0₂₃-ZrAl₃(110)", "about": "Part of a network of reactions for the thermal atomic layer deposition of ZrAl3 on itself. The slab was cut from the crystal at rev-vdW-DF2's lattice (a = 4.007, c = 17.296 Å), and is 8.6 Å thick, with its lowest 57% of atoms held and Al outermost. In rev-vdW-DF2 it had the lowest surface energy of 26 endings of 5 low-index faces that aren't polar, each in its smallest cell, at chemical potentials midway between those of the film's equilibria with its two neighbouring solids. In rev-vdW-DF2's tests of this slab with Cl, CO and an adatom, a finer k-mesh than the energies' moved an energy of adsorption by up to 0.03 eV (1.9%), a wider cell (where the site was the same) by 0.01 eV (0.7%), and more held layers by 0.05 eV (3.6%), where the percentages are of those energies' mean size. The film is taken to be this form of the crystal, though it may grow in another, or be amorphous.", "method": "Plane-wave PAW DFT in our DFT code. rev-vdW-DF2 made the structures and vibrations, from starts that learned potentials proposed, and r²SCAN+rVV10, optB88-vdW and RPBE are single points on those structures. optB88-vdW is close kin to rev-vdW-DF2, so their agreement shows little. RPBE has no dispersion, so it binds large fragments too weakly, to the slab and to each other. A star marks what is adsorbed. Energies are electronic, with no zero-point energy unless they say so. PET-MAD ran with D3 dispersion. The slab is Al110Zr30, with its lowest 80 atoms held, in a cell of 2.45 nm² by 27.5 Å, with a dipole correction. Its k-mesh is 2×2 shifted for structures and 2×2 shifted for energies, which are extrapolated from a Gaussian smearing of 0.2 eV. Each energy had a search for lower electronic states. rev-vdW-DF2's also tested for a magnet, and the other methods have spin only where it found one. Each layer is the lowest that was found with every copy whole and touching the slab, and with no atom of the slab over about 1.8 Å from its site. It has to repeat with the cell, so an order that doesn't fit is missed. Copies may not come within bonding distance, of about 1.25 single bonds, except by metal, Si or B atoms, or as bare P. Nothing here tests a layer against breaking up, or against a compound of the film. The cell holds only a few copies, and some counts can't pack evenly in it. So where the binding jumps, and by how much, depends on the cell as well as on the ligand. ", "known_errors": ["Against 9 binding energies of H, O and small molecules on Ru, Rh and Ir, derived from measurements, the mean absolute error was 0.33 eV (29% of the mean size) in rev-vdW-DF2, 0.49 (43%) in r²SCAN+rVV10, 0.33 (29%) in optB88-vdW and 0.29 (25%) in RPBE. In rev-vdW-DF2, all of them were too strong. RPBE's error is mostly that of NH₃ and two alkanes, which it binds too weakly or not at all. In rev-vdW-DF2, 7 differences between them of over 0.2 eV (0.61 on average) were 25% off, and 100% had the right sign. So rev-vdW-DF2 missed our pass mark (0.2 eV and 25%, with differences under 50% off and 85% right in sign). Trends between faces are barely tested. No measured case had a halogen, a precursor or a large ligand, or was on Mo or a compound.", "Against the 7 densest layers seen in vacuum on Ru and Rh, the mean absolute error was 0.10 of a layer (17% of the mean size) in rev-vdW-DF2, 0.14 (23%) in r²SCAN+rVV10, 0.10 (17%) in optB88-vdW and 0.08 (14%) in RPBE. Ours end where one more molecule binds by under 30 kT, partly at assumed temperatures, and Cl's and Br's were 56% and 31% too dense in rev-vdW-DF2, though slow sticking may limit the measured ones. Against 2 measured falls of binding with coverage on Ru, the mean absolute error was 0.18 eV (41% of the mean size) in rev-vdW-DF2, 0.15 (34%) in r²SCAN+rVV10, 0.18 (40%) in optB88-vdW and 0.07 (16%) in RPBE. So rev-vdW-DF2 met our pass mark (20% in the layers, and 0.2 eV and 50% in the falls). No measured case was of a large ligand, or on Mo or a compound.", "For 42 random fragments and faces, a search twice as long from another seed differed by 0.010 eV a copy on average over 216 counts (4% of their mean change with coverage), and 0.24 at worst, where no atom of the slab had moved by over 0.8 Å. Where one had, it was 0.037 eV a copy on average over 69 counts (11% of their mean change with coverage), and 0.23 at worst.", "In 54 random cases with no spin in the narrower cells, VASP's r²SCAN+rVV10 gave the changes in a copy's mean energy with coverage within 0.011 eV of this program's on average (2.4% of their mean size), and 0.05 eV at worst."], "search": "At each count the learned potential PET-MAD began 64 to 96 relaxations, of ordered and random arrangements and of changes to the lowest. Another learned potential also ranked the lowest, with short anneals. DFT relaxed up to 5 of each count, and a lower one may exist.", "reaction": "6 CH4(g) → (MeCp)* + 8.5 H2(g)", "how_to_read": "A further copy's energy is the mean for those added since the row before. Structures have z from the clean slab's highest atom, and leave out H. Distances between copies leave out H.", "clean_face_in_rev-vdW-DF2": {"sides_Å": [[16.6, 0.0], [-7.59, 14.76]], "repeats_of_its_smallest_cell": 5, "work_function_eV": 4.21, "highest_atoms_Å": "Zr -1.67 13.57 -1.50; Zr 1.07 1.76 -1.50; Zr 3.16 10.62 -1.50; Zr 8.00 7.67 -1.50; Zr 12.84 4.72 -1.50; Zr 10.68 1.19 -1.50; Zr 5.85 4.14 -1.50; Zr 7.93 13.00 -1.50; Zr -3.83 10.05 -1.50; Zr 1.01 7.10 -1.50; Al 8.26 2.66 -1.15; Al 3.43 5.62 -1.15; Al 5.51 14.47 -1.15; Al 10.35 11.52 -1.15; Al -1.41 8.57 -1.15; Al 0.75 12.10 -1.15; Al 3.50 0.29 -1.14; Al 5.58 9.15 -1.15; Al 10.42 6.20 -1.15; Al -1.34 3.25 -1.15; Al 0.87 9.60 0.00; Al -3.97 12.55 0.00; Al 5.70 6.65 0.00; Al 10.54 3.70 0.00; Al 15.38 0.75 0.00; Al -1.53 11.07 0.00; Al -6.37 14.02 0.00; Al 3.30 8.11 0.00; Al 8.14 5.16 0.00; Al 12.98 2.21 0.00; Al 5.88 1.48 -0.32; Al 1.04 4.43 -0.32; Al 3.13 13.29 -0.33; Al 7.97 10.33 -0.32; Al -3.79 7.38 -0.33; Al 0.71 14.76 -0.32; Al 3.46 2.95 -0.33; Al 5.55 11.81 -0.32; Al 10.39 8.86 -0.32; Al -1.38 5.90 -0.32"}, "layers": [{"copies": 1, "per_nm²": 0.4, "each_further_copy_eV": {"rev-vdW-DF2": 5.3, "r²SCAN+rVV10": 6.09, "optB88-vdW": 5.22, "RPBE": 6.82, "range": "1.60 eV, 27% of their mean size (0.87 eV without RPBE)", "signs": "agree"}, "in_rev-vdW-DF2": {"copies_by_their_bonds": {"C to 1 Al (×2)": 1}, "bonds_to_the_slab_Å": {"C–Al": "2.19 to 2.27"}, "mean_bader_charge_e": -0.8, "work_function_eV": 4.04, "largest_move_of_a_slab_atom_Å": 0.14, "structure_Å": "C 0.70 7.55 2.96; C -0.08 8.78 2.66; C 0.46 10.03 2.19; C -0.66 10.99 2.13; C -1.82 10.27 2.51; C -1.47 8.93 2.78"}}, {"copies": 2, "per_nm²": 0.8, "each_further_copy_eV": {"rev-vdW-DF2": 5.35, "r²SCAN+rVV10": 6.2, "optB88-vdW": 5.27, "RPBE": 7.04, "range": "1.77 eV, 30% of their mean size (0.93 eV without RPBE)", "signs": "agree"}, "mean_of_all_copies_eV": {"rev-vdW-DF2": 5.33, "r²SCAN+rVV10": 6.14, "optB88-vdW": 5.25, "RPBE": 6.93}, "in_rev-vdW-DF2": {"copies_by_their_bonds": {"C to 1 Al (×2)": 2}, "bonds_to_the_slab_Å": {"C–Al": "2.24 to 2.26"}, "to_the_nearest_other_copy_Å": "5.08", "mean_bader_charge_e": -0.81, "work_function_eV": 3.96, "largest_move_of_a_slab_atom_Å": 0.17, "structure_Å": "C 0.81 12.19 2.63; C 0.05 10.94 2.40; C -1.38 10.83 2.35; C -1.70 9.42 2.45; C -0.53 8.69 2.45; C 0.58 9.62 2.35; C 8.29 2.51 2.63; C 9.01 3.80 2.40; C 10.43 3.97 2.36; C 10.70 5.39 2.45; C 9.49 6.07 2.45; C 8.42 5.10 2.34"}}, {"copies": 3, "per_nm²": 1.2, "each_further_copy_eV": {"rev-vdW-DF2": 5.3, "r²SCAN+rVV10": 6.06, "optB88-vdW": 5.2, "RPBE": 6.85, "range": "1.65 eV, 28% of their mean size (0.86 eV without RPBE)", "signs": "agree"}, "mean_of_all_copies_eV": {"rev-vdW-DF2": 5.32, "r²SCAN+rVV10": 6.12, "optB88-vdW": 5.23, "RPBE": 6.9}, "in_rev-vdW-DF2": {"copies_by_their_bonds": {"C to 1 Al (×2)": 3}, "bonds_to_the_slab_Å": {"C–Al": "2.20 to 2.33"}, "to_the_nearest_other_copy_Å": "3.71 to 4.21", "mean_bader_charge_e": -0.8, "work_function_eV": 3.83, "largest_move_of_a_slab_atom_Å": 0.15, "structure_Å": "C 4.11 4.46 3.01; C 4.19 5.92 2.69; C 5.40 6.65 2.41; C 5.06 8.02 2.21; C 3.63 8.12 2.26; C 3.13 6.81 2.61; C 10.98 1.87 2.97; C 9.94 2.89 2.63; C 8.54 2.69 2.73; C 7.89 3.90 2.50; C 8.85 4.90 2.13; C 10.16 4.23 2.21; C -6.27 16.06 2.93; C -5.44 14.85 2.65; C -4.04 14.77 2.77; C -3.63 13.45 2.51; C -4.76 12.68 2.14; C -5.93 13.58 2.19"}}, {"copies": 4, "per_nm²": 1.6, "each_further_copy_eV": {"rev-vdW-DF2": 5.35, "r²SCAN+rVV10": 6.17, "optB88-vdW": 5.23, "RPBE": 7.11, "range": "1.88 eV, 32% of their mean size (0.94 eV without RPBE)", "signs": "agree"}, "mean_of_all_copies_eV": {"rev-vdW-DF2": 5.32, "r²SCAN+rVV10": 6.13, "optB88-vdW": 5.23, "RPBE": 6.95}, "in_rev-vdW-DF2": {"copies_by_their_bonds": {"C to 1 Al (×2)": 4}, "bonds_to_the_slab_Å": {"C–Al": "2.19 to 2.34"}, "to_the_nearest_other_copy_Å": "3.64 to 3.67", "mean_bader_charge_e": -0.8, "work_function_eV": 3.79, "largest_move_of_a_slab_atom_Å": 0.14, "structure_Å": "C 11.11 1.18 2.93; C 12.57 1.01 2.64; C 13.29 -0.19 2.75; C 14.65 0.07 2.51; C 14.81 1.43 2.15; C 13.47 2.04 2.20; C 0.79 12.23 2.62; C 0.03 10.96 2.39; C 0.59 9.65 2.35; C -0.51 8.71 2.46; C -1.69 9.42 2.46; C -1.38 10.83 2.36; C 5.96 4.70 2.94; C 4.99 5.79 2.64; C 3.58 5.69 2.75; C 3.01 6.94 2.51; C 4.04 7.86 2.14; C 5.30 7.11 2.20; C -4.06 16.30 3.12; C -4.53 14.93 2.77; C -3.74 13.79 2.59; C -4.56 12.69 2.18; C -5.93 13.19 2.18; C -5.88 14.55 2.54"}}, {"copies": 5, "per_nm²": 2.0, "each_further_copy_eV": {"rev-vdW-DF2": 5.39, "r²SCAN+rVV10": 6.2, "optB88-vdW": 5.28, "RPBE": 7.09, "range": "1.81 eV, 30% of their mean size (0.92 eV without RPBE)", "signs": "agree"}, "mean_of_all_copies_eV": {"rev-vdW-DF2": 5.34, "r²SCAN+rVV10": 6.14, "optB88-vdW": 5.24, "RPBE": 6.98}, "in_rev-vdW-DF2": {"copies_by_their_bonds": {"C to 1 Al (×3)": 3, "C to 1 Al (×2)": 2}, "bonds_to_the_slab_Å": {"C–Al": "2.19 to 2.53"}, "to_the_nearest_other_copy_Å": "3.57 to 3.61", "mean_bader_charge_e": -0.81, "work_function_eV": 3.82, "largest_move_of_a_slab_atom_Å": 0.11, "structure_Å": "C 10.04 7.42 3.07; C 9.78 5.99 2.73; C 10.72 4.97 2.59; C 10.06 3.75 2.19; C 8.64 4.05 2.17; C 8.49 5.42 2.47; C -2.88 15.43 3.09; C -3.99 14.49 2.74; C -5.33 14.78 2.58; C -6.05 13.60 2.18; C -5.08 12.52 2.18; C -3.83 13.09 2.50; C 11.57 0.17 2.97; C 12.92 0.71 2.67; C 13.22 2.09 2.33; C 14.63 2.20 2.18; C 15.19 0.90 2.30; C 14.11 0.00 2.63; C 5.38 10.47 3.07; C 5.03 9.06 2.73; C 5.90 7.98 2.57; C 5.16 6.81 2.18; C 3.76 7.20 2.18; C 3.71 8.57 2.51; C -2.02 7.54 3.19; C -1.28 8.78 2.81; C -1.84 10.05 2.59; C -0.83 10.96 2.17; C 0.43 10.21 2.17; C 0.11 8.89 2.59"}}, {"copies": 6, "per_nm²": 2.4, "each_further_copy_eV": {"rev-vdW-DF2": 5.7, "r²SCAN+rVV10": 6.55, "optB88-vdW": 5.54, "RPBE": 7.86, "range": "2.32 eV, 36% of their mean size (1.01 eV without RPBE)", "signs": "agree"}, "mean_of_all_copies_eV": {"rev-vdW-DF2": 5.4, "r²SCAN+rVV10": 6.21, "optB88-vdW": 5.29, "RPBE": 7.13}, "in_rev-vdW-DF2": {"copies_by_their_bonds": {"C to 1 Al (×2)": 5, "C to 1 Al (×3)": 1}, "bonds_to_the_slab_Å": {"C–Al": "2.21 to 2.55"}, "to_the_nearest_other_copy_Å": "3.51 to 3.57", "mean_bader_charge_e": -0.8, "work_function_eV": 3.82, "largest_move_of_a_slab_atom_Å": 0.18, "structure_Å": "C -3.24 16.29 3.09; C -4.02 15.07 2.72; C -5.41 14.98 2.54; C -5.76 13.65 2.19; C -4.51 12.87 2.17; C -3.48 13.79 2.53; C 9.54 1.43 2.94; C 9.25 2.86 2.64; C 8.00 3.46 2.66; C 8.14 4.86 2.36; C 9.52 5.12 2.17; C 10.22 3.86 2.26; C 13.97 4.37 2.95; C 14.23 2.93 2.66; C 13.24 1.94 2.28; C 13.91 0.68 2.18; C 15.29 0.90 2.37; C 15.47 2.30 2.68; C -2.95 8.68 2.95; C -1.66 9.37 2.67; C -0.40 8.80 2.59; C 0.58 9.82 2.26; C -0.14 11.06 2.21; C -1.51 10.78 2.40; C 6.50 10.18 3.15; C 7.87 9.75 2.73; C 8.53 8.56 3.06; C 9.87 8.64 2.61; C 10.05 9.86 1.93; C 8.77 10.56 1.97; C 2.38 4.70 3.15; C 3.29 5.82 2.76; C 4.67 5.77 2.56; C 5.16 7.05 2.15; C 3.99 7.94 2.15; C 2.88 7.16 2.55"}}, {"copies": 7, "per_nm²": 2.9, "each_further_copy_eV": {"rev-vdW-DF2": 6.09, "r²SCAN+rVV10": 6.9, "optB88-vdW": 5.92, "RPBE": 8.09, "range": "2.17 eV, 32% of their mean size (0.98 eV without RPBE)", "signs": "agree"}, "mean_of_all_copies_eV": {"rev-vdW-DF2": 5.5, "r²SCAN+rVV10": 6.31, "optB88-vdW": 5.38, "RPBE": 7.27}, "in_rev-vdW-DF2": {"copies_by_their_bonds": {"C to 1 Al (×2)": 6, "C to 1 Al (×3)": 1}, "bonds_to_the_slab_Å": {"C–Al": "2.20 to 2.52"}, "to_the_nearest_other_copy_Å": "3.26 to 3.38", "mean_bader_charge_e": -0.8, "work_function_eV": 3.79, "largest_move_of_a_slab_atom_Å": 0.17, "structure_Å": "C 4.81 10.24 3.06; C 4.71 8.79 2.73; C 5.76 7.90 2.64; C 5.25 6.60 2.24; C 3.83 6.72 2.17; C 3.49 8.08 2.41; C 2.01 2.66 3.22; C 3.40 2.26 2.85; C 4.09 1.13 3.32; C 5.37 1.10 2.75; C 5.52 2.21 1.88; C 4.24 2.95 1.93; C -6.69 10.15 3.13; C -6.05 11.45 2.74; C -4.67 11.67 2.53; C -4.45 13.01 2.14; C -5.76 13.67 2.13; C -6.70 12.67 2.53; C 1.19 13.25 3.20; C 0.51 11.99 2.80; C 1.14 10.76 2.56; C 0.18 9.80 2.11; C -1.11 10.48 2.12; C -0.87 11.81 2.57; C 0.16 6.24 3.24; C -1.25 6.56 2.88; C -2.04 5.81 1.93; C -3.37 6.45 1.92; C -3.31 7.54 2.81; C -2.02 7.61 3.36; C 9.33 1.93 3.30; C 9.24 3.36 2.88; C 10.31 4.13 2.29; C 9.80 5.45 2.06; C 8.43 5.45 2.38; C 8.11 4.16 2.93; C 13.73 -1.42 3.06; C 13.92 0.02 2.73; C 15.17 0.67 2.44; C 14.92 2.03 2.17; C 13.50 2.24 2.22; C 12.92 0.98 2.62"}}, {"copies": 8, "per_nm²": 3.3, "each_further_copy_eV": {"rev-vdW-DF2": 6.65, "r²SCAN+rVV10": 7.5, "optB88-vdW": 6.47, "RPBE": 8.66, "range": "2.19 eV, 30% of their mean size (1.03 eV without RPBE)", "signs": "agree"}, "mean_of_all_copies_eV": {"rev-vdW-DF2": 5.64, "r²SCAN+rVV10": 6.46, "optB88-vdW": 5.52, "RPBE": 7.44}, "in_rev-vdW-DF2": {"copies_by_their_bonds": {"C to 1 Al (×2)": 5, "C to 1 Al": 2, "C to 1 Al (×3)": 1}, "bonds_to_the_slab_Å": {"C–Al": "2.10 to 2.50"}, "to_the_nearest_other_copy_Å": "3.20 to 3.44", "mean_bader_charge_e": -0.77, "work_function_eV": 3.83, "largest_move_of_a_slab_atom_Å": 0.25, "structure_Å": "C -4.97 15.83 3.62; C -5.03 14.46 3.02; C -6.20 13.85 2.43; C -5.84 12.56 1.99; C -4.44 12.37 2.23; C -3.99 13.55 2.92; C 8.26 6.44 3.85; C 8.94 5.29 3.18; C 10.19 4.79 3.56; C 10.45 3.60 2.85; C 9.39 3.36 1.95; C 8.42 4.46 2.13; C -0.32 7.91 3.56; C -0.35 9.28 2.98; C 0.79 9.98 2.42; C 0.35 11.28 2.05; C -1.06 11.36 2.27; C -1.44 10.12 2.89; C 15.94 4.37 3.19; C 15.20 3.15 2.76; C 13.82 3.08 2.53; C 13.46 1.77 2.10; C 14.71 0.99 2.11; C 15.74 1.87 2.53; C 3.01 4.70 3.32; C 3.68 5.95 2.85; C 3.04 7.16 2.58; C 3.98 8.12 2.11; C 5.29 7.46 2.14; C 5.06 6.14 2.61; C 9.48 9.76 3.29; C 10.60 8.89 2.82; C 11.91 8.90 3.32; C 12.62 7.82 2.76; C 11.78 7.13 1.85; C 10.49 7.83 1.87; C 8.70 0.66 4.48; C 7.54 1.05 3.62; C 6.77 2.26 3.79; C 5.78 2.30 2.84; C 5.89 1.13 1.98; C 7.00 0.36 2.55; C 7.10 12.45 3.35; C 5.70 12.55 2.84; C 4.75 13.51 3.16; C 3.50 13.15 2.56; C 3.69 11.95 1.86; C 5.10 11.58 1.95"}}, {"copies": 10, "per_nm²": 4.1, "each_further_copy_eV": {"rev-vdW-DF2": 6.28, "r²SCAN+rVV10": 7.19, "optB88-vdW": 6.0, "RPBE": 7.87, "range": "1.87 eV, 27% of their mean size (1.19 eV without RPBE)", "signs": "agree"}, "mean_of_all_copies_eV": {"rev-vdW-DF2": 5.77, "r²SCAN+rVV10": 6.6, "optB88-vdW": 5.61, "RPBE": 7.53}, "in_rev-vdW-DF2": {"copies_by_their_bonds": {"C to 1 Al": 5, "C to 1 Al (×2)": 5}, "bonds_to_the_slab_Å": {"C–Al": "2.09 to 2.30"}, "to_the_nearest_other_copy_Å": "3.31 to 3.32", "mean_bader_charge_e": -0.73, "work_function_eV": 3.98, "largest_move_of_a_slab_atom_Å": 0.26, "structure_Å": "C -2.65 4.16 4.86; C -1.84 4.81 3.79; C -2.28 5.69 2.83; C -1.15 6.11 1.99; C 0.01 5.42 2.56; C -0.42 4.63 3.61; C 9.11 7.13 4.86; C 9.92 7.77 3.79; C 9.49 8.66 2.83; C 10.62 9.07 1.99; C 11.78 8.36 2.56; C 11.34 7.58 3.60; C 4.27 10.07 4.86; C 5.08 10.72 3.78; C 4.65 11.60 2.82; C 5.77 12.02 1.99; C 6.93 11.32 2.56; C 6.50 10.54 3.61; C -0.57 13.03 4.86; C 0.25 13.67 3.78; C -0.18 14.56 2.83; C 0.94 14.97 1.99; C 2.10 14.27 2.56; C 1.67 13.49 3.60; C 2.19 1.21 4.86; C 3.00 1.86 3.79; C 2.56 2.75 2.83; C 3.69 3.16 1.99; C 4.85 2.47 2.56; C 4.42 1.68 3.61; C 8.91 2.31 4.55; C 9.16 3.34 3.50; C 8.22 4.22 2.97; C 8.85 5.15 2.06; C 10.28 4.78 2.06; C 10.42 3.69 2.94; C 4.05 5.27 4.56; C 4.31 6.29 3.50; C 3.38 7.18 2.96; C 4.02 8.09 2.06; C 5.44 7.71 2.07; C 5.58 6.63 2.95; C -0.80 8.22 4.56; C -0.54 9.25 3.50; C -1.47 10.14 2.96; C -0.82 11.05 2.06; C 0.60 10.66 2.07; C 0.73 9.58 2.95; C 11.01 11.17 4.55; C 11.25 12.20 3.49; C 10.31 13.08 2.96; C 10.93 14.01 2.06; C 12.36 13.64 2.06; C 12.51 12.55 2.94; C 6.15 14.12 4.56; C 6.40 15.15 3.50; C 5.47 16.03 2.96; C 6.11 16.95 2.06; C 7.53 16.57 2.06; C 7.67 15.48 2.95"}}, {"copies": 11, "per_nm²": 4.5, "each_further_copy_eV": {"rev-vdW-DF2": 8.37, "r²SCAN+rVV10": 9.05, "optB88-vdW": 8.5, "RPBE": 11.48, "range": "3.11 eV, 33% of their mean size (0.68 eV without RPBE)", "signs": "agree"}, "mean_of_all_copies_eV": {"rev-vdW-DF2": 6.01, "r²SCAN+rVV10": 6.83, "optB88-vdW": 5.88, "RPBE": 7.89}, "in_rev-vdW-DF2": {"copies_by_their_bonds": {"C to 1 Al (×2)": 6, "C to 1 Al": 3, "C to 1 Al (×2); C to 1 Al and 1 Zr; H to 1 Zr": 1, "C to 1 Al (×2); C to 2 Al and 1 Zr; H to 1 Zr": 1}, "bonds_to_the_slab_Å": {"C–Al": "2.08 to 2.47", "C–Zr": "2.75 to 2.76", "H–Zr": "2.16 to 2.23"}, "to_the_nearest_other_copy_Å": "3.06 to 3.33", "mean_bader_charge_e": -0.79, "work_function_eV": 3.67, "largest_move_of_a_slab_atom_Å": 0.21, "structure_Å": "C 7.97 13.39 4.77; C 8.37 14.39 3.74; C 7.54 15.12 2.91; C 8.34 15.97 2.04; C 9.72 15.72 2.44; C 9.72 14.80 3.46; C -1.17 3.52 4.56; C -0.66 4.36 3.43; C -1.34 5.42 2.82; C -0.51 6.03 1.82; C 0.75 5.28 1.85; C 0.62 4.28 2.84; C 12.33 6.76 4.17; C 12.09 7.68 3.01; C 10.94 8.44 2.85; C 11.05 9.28 1.71; C 12.38 9.06 1.14; C 12.99 8.03 1.96; C 8.84 4.31 5.78; C 8.52 4.94 4.46; C 8.01 4.31 3.35; C 7.90 5.26 2.24; C 8.38 6.53 2.82; C 8.76 6.32 4.12; C 0.81 12.70 4.80; C 1.35 13.46 3.63; C 0.68 14.45 2.91; C 1.52 14.94 1.85; C 2.78 14.19 1.96; C 2.64 13.32 3.05; C 6.17 9.16 4.61; C 6.42 10.11 3.48; C 5.51 11.01 2.94; C 6.15 11.84 1.96; C 7.55 11.41 1.94; C 7.68 10.35 2.85; C -0.28 8.29 4.48; C -0.24 9.34 3.42; C -1.31 10.12 2.99; C -0.85 11.12 2.06; C 0.59 10.91 1.94; C 0.93 9.83 2.76; C 5.58 1.33 4.38; C 5.16 1.98 3.09; C 3.95 2.64 2.93; C 3.97 3.42 1.74; C 5.27 3.21 1.10; C 5.96 2.25 1.94; C -5.01 10.97 5.09; C -4.52 11.88 4.01; C -5.20 12.30 2.89; C -4.35 13.19 2.10; C -3.12 13.31 2.88; C -3.22 12.52 3.99; C 3.25 5.48 4.78; C 3.77 6.32 3.65; C 3.08 7.35 3.00; C 3.95 8.01 2.08; C 5.25 7.30 2.17; C 5.08 6.29 3.15; C 12.18 1.41 4.08; C 12.04 2.47 3.04; C 10.89 3.24 2.89; C 11.12 4.29 1.96; C 12.47 4.14 1.48; C 13.02 2.97 2.12"}}], "denser_layers": "With 12 copies PET-MAD's relaxations left no such layer: two copies came within bonding distance (58 starts); a copy rose out of contact with the slab (6 starts). DFT didn't try that count. So the last row is where the search ended, and a real layer may saturate before or after it.", "unevenness": "In rev-vdW-DF2 these counts lie above patches of a thinner and a denser layer: 8 (0.25 eV a cell). Either the copies gather into islands, or the cell or the search missed a lower arrangement.", "whether_the_methods_agree_on_further_copies": {"margin_eV": 0.05, "on_each_member's_sign": {"agree": 10, "disagree": 0}, "on_each_pair's_order": {"agree": 36, "disagree": 1, "too_close_to_tell": 8}}, "run_times": ["a search for a fragment's layers with the learned potential PET-MAD (335 atoms): 11,968 s on 16 vCPUs (Intel Xeon).", "anneals by molecular dynamics, and relaxations with a learned potential, and not DFT, 10 runs (153 to 283 atoms): 58 to 161 s each on one shared H100.", "relaxations with a learned potential, and not DFT, 10 runs (153 to 283 atoms): 2 to 5 s each on one shared H100.", "rev-vdW-DF2 relaxation of a slab in our DFT code, 43 runs (140 to 283 atoms): 65 to 3,974 s each on 16 vCPUs (AMD EPYC, Intel Xeon).", "rev-vdW-DF2 single point on a slab in our DFT code, with a search for lower electronic states, 12 runs (140 to 283 atoms): 54 to 1,078 s each on 16 vCPUs (AMD EPYC, Intel Xeon).", "r²SCAN+rVV10 single point on a slab in our DFT code, with a search for lower electronic states, 11 runs (140 to 283 atoms): 161 to 476 s each on 16 vCPUs (AMD EPYC, Intel Xeon).", "optB88-vdW single point on a slab in our DFT code, with a search for lower electronic states, 11 runs (140 to 283 atoms): 87 to 246 s each on 16 vCPUs (AMD EPYC, Intel Xeon).", "RPBE single point on a slab in our DFT code, with a search for lower electronic states, 11 runs (140 to 283 atoms): 33 to 204 s each on 16 vCPUs (AMD EPYC, Intel Xeon)."]}